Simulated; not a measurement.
{"formula": "Cs2CeAg2S4", "space_group": "C2/m", "property": "electric field gradients and quadrupole couplings", "method": {"name": "r²SCAN+rVV10", "program": "dft", "known_error": "In our tests on 74 crystals, 83 quadrupole couplings of various elements lay typically 10% from the measured ones, and within 25% four times in five, though small ones can be far off."}, "notes": ["The gradients are for atoms at rest. Vzz is the tensor's principal value of largest size. A coupling is the size of eQVzz/h, for the isotope's tabulated quadrupole moment Q (Stone, IAEA, INDC(NDS)-0833, 2021). A site's number counts its element's sites in the structure's order.", "Spin–orbit coupling is left out, which can move the gradients at and beside Ce. In our tests it moved some heavy elements' by next to nothing, and Bi's in Bi₂Se₃ by over half.", "The remaining notes are on the crystal's structure and ground state.", "r²SCAN leaves the 4f electron of trivalent Ce at the Fermi level, which can make an insulator a metal. A partly filled 4f shell has several states in r²SCAN, and a calculation can end in one that is up to 0.1 eV per atom above the lowest.", "r²SCAN+rVV10 puts Cu's and Ag's filled d levels too high, so such a compound's gap is typically 0.6 to 1.1 eV too narrow, and can close."], "caution": "Some of these results are doubtful; see the notes after them.", "structure": {"cell": {"a": 15.121, "b": 4.175, "c": 8.112, "beta": 108.63}, "sites": [["Cs", "4i", 0.1372, 0, 0.5651], ["Ag", "4i", 0.3208, 0, 0.0193], ["Ce", "2a", 0, 0, 0], ["S", "4i", 0.1886, 0, 0.1724], ["S", "4i", 0.4871, 0, 0.2202]], "relaxed_in": "r²SCAN+rVV10", "starting_structure": "a calculated one from the Alexandria database"}, "values": {"sites": {"Cs": {"Vzz_1e21_V_per_m2": -7.92, "asymmetry": 0.14, "isotope": "133Cs", "quadrupole_coupling_size_MHz": 0.656, "highest_NQR_line_MHz": 0.14}, "Ag": {"Vzz_1e21_V_per_m2": 1.72, "asymmetry": 0.96}, "Ce": {"Vzz_1e21_V_per_m2": null}, "S1": {"Vzz_1e21_V_per_m2": -4.55, "asymmetry": 0.79, "Vzz_axis": "at 71° to its shortest bond (to Ag)", "isotope": "33S", "quadrupole_coupling_size_MHz": 7.64, "highest_NQR_line_MHz": 4.2}, "S2": {"Vzz_1e21_V_per_m2": 3.65, "asymmetry": 0.08, "Vzz_axis": "towards a neighbouring Ag", "isotope": "33S", "quadrupole_coupling_size_MHz": 6.12, "highest_NQR_line_MHz": 3.06}}}, "ground_state": {"method": "r²SCAN+rVV10", "program": "dft", "energy_above_hull_meV_per_atom": 0, "magnetic_order": "none"}, "notes_on_the_results": {"notes": ["In 10²¹ V/m², Vzz comes out as +10.0 (asymmetry 0.39) at Ce. That isn't given as a value, since the f shell may be partly filled, and this calculation can't be relied on for which of its orbitals are filled.", "By Löwdin's projections, S1's p orbital along the axis of Vzz holds 1.59 electrons, and the two across it 1.59 each on average; S2's p orbital along the axis of Vzz holds 1.56 electrons, and the two across it 1.55 each on average. These counts move charge from anions to cations, so they compare only between sites with like neighbours, and to about 0.03 electron. In our tests an imbalance of under 0.2 electron followed the gradient poorly.", "Where the asymmetry is near 1, Vzz's sign and axis say little.", "The remaining notes are on the crystal's structure and ground state.", "Its Ce comes out tetravalent, with no moment, which is doubtful in a compound without N, O, F or Cl: in our tests Ce was trivalent in all 30 such compounds that had a gap and a measured structure, though most of their formulas ask for that. So the real crystal, if it exists, may have moments on Ce, and then a narrower gap or none, whatever the method's usual error."]}, "run_times": {"this_property": ["r²SCAN+rVV10 single point with electric field gradients (9 atoms, 160 k-points): 72 s on 4 vCPUs (Intel Xeon).", "r²SCAN+rVV10 single point (9 atoms, 160 k-points): 77 s on 4 vCPUs (Intel Xeon).", "Together these used 9.9 vCPU-minutes."]}}